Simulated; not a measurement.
{"material": "amorphous Ta₆₃Si₃₇ oxide", "family": "optical oxide films and glasses", "design": {"base": "Ta", "second": "Si", "second_percent": 37, "third": null, "third_percent": 0, "fourth": null, "fourth_percent": 0}, "nominal_atomic_percent": {"O": 69.83, "Si": 11.16, "Ta": 19.0}, "method": "The learned potential PET-MAD-S 1.6 cooled 6 melts of about 98 atoms (starting temperature 4400 to 4500 K) at 97 to 99 K/ps, with its pressure corrected to DFT's, to 45% of their starting temperature, and then to 300 K in a few ps. r²SCAN+rVV10 then relaxed each glass's atoms and volume at 0 K. Springs kept the hot anions from pairing. So fast a quench leaves more disorder than a real glass has, and the composition may really crystallise or unmix. VASP then calculated the cells in r²SCAN+rVV10 at one k-point, without spin. A cell counts as relaxed if no force is over 0.15 eV/Å. A learned potential proposes how the ions follow a strain or a field, and directions in which it slides are pinned. That can leave one cell's modulus a fifth too high. The moduli are Voigt's averages, an upper bound. Neighbours are counted within 1.32 times the cation's usual distance to its three nearest anions, and their means are over the cations. The mean bond length averages each kind of bond's median. The formation energy is from the elements' crystals and molecules, whose runs had their own cutoff and k-meshes, with no correction. The electrons' responses are plain r²SCAN's. The spectrum is of independent electrons on a finer mesh, with the empty bands raised by HSE06's shift. Tauc's line is fitted where α is 30,000 to 200,000 per cm, and no gap is given where it ends well below the cells' lowest transitions. The index is at 633 nm, from ε∞ in a finite field, with that spectrum's dispersion.", "check_against_measurements": {"summary": "Against measurements on dense films and bulk glasses of oxides and oxynitrides, this method's mean error, and its root-mean-square error in a change, were: density 1% low and 5% (45 cases); Young's modulus 18% low and 21% (29 cases); index 1% high and 3% (34 cases); dielectric constant κ 3% low and 37% (76 cases); Tauc gap 13% low and 23% (31 cases, and 1 with no value). Over amorphous materials of all sorts, they were 1% high and 2% for 50 bond lengths, and 1% high and 13% for 53 coordination numbers. No formation energy or thermal conductivity was compared.", "properties": {"density": {"bar": "met", "least_change_taken_as_resolved": "12%"}, "Young's modulus": {"bar": "missed, with an error in a change of 21% (23% among films), against a bar of 11% and 64% for predicting no change", "least_change_taken_as_resolved": "26%"}, "refractive index": {"bar": "missed, with an error in a change of 4.1% among films, against a bar of 3.5% and 19% for predicting no change", "least_change_taken_as_resolved": "7%"}, "dielectric constant κ": {"bar": "missed, with an error in a change of 37% (45% among films), against a bar of 15% and 90% for predicting no change", "least_change_taken_as_resolved": "57%"}, "Tauc gap": {"bar": "missed, with an error in a change of 23%, against a bar of 9% and 39% for predicting no change", "least_change_taken_as_resolved": "26%"}, "mean bond length": {"bar": "missed, with an error in a change of 2.7% among films, against a bar of 2% and 22% for predicting no change", "least_change_taken_as_resolved": "4%"}, "mean coordination number": {"bar": "missed, with an error in a change of 13% (15% among films), against a bar of 10% and 69% for predicting no change", "least_change_taken_as_resolved": "17%"}}}, "density_g_per_cm3": {"mean": 5.734, "standard_error": 0.072, "cells": 6}, "youngs_modulus_gpa": {"mean": 80.33, "standard_error": 3.172, "cells": 6}, "refractive_index": {"mean": 1.892, "standard_error": 0.014, "cells": 4}, "static_dielectric_constant": {"mean": 11.593, "standard_error": 0.502, "cells": 4}, "tauc_gap_ev": {"mean": 4.925, "standard_error": 0.061, "cells": 4}, "mean_coordination": {"mean": 4.91, "standard_error": 0.03, "cells": 6}, "mean_bond_length_angstrom": {"mean": 1.843, "standard_error": 0.004, "cells": 6}, "formation_energy_ev_per_atom": {"mean": -2.998, "standard_error": 0.006, "cells": 6}, "reuss_lower_bound_on_youngs_modulus_gpa": 66.084, "neighbours": {"O": {"Si": {"number": 0.641, "median_distance_angstrom": 1.624}, "Ta": {"number": 1.481, "median_distance_angstrom": 1.937}}, "Si": {"O": {"number": 4.0, "median_distance_angstrom": 1.624}}, "Ta": {"O": {"number": 5.446, "median_distance_angstrom": 1.937}}}, "spectrum": {"note": "Near and below the gap it includes the defect states that so fast a quench leaves.", "photon_energy_ev": [3.9, 4.4, 4.9, 5.4, 5.9, 6.4, 6.9, 7.4, 7.9], "epsilon_2": [0.0, 0.0, 0.031, 0.51, 1.947, 3.401, 4.115, 3.972, 3.496]}, "notes_on_the_results": {"remarks": ["HSE06's highest filled and lowest empty levels at Γ, which may be a defect's, lie 4.68, 5.05, 4.88, 4.66 eV apart in the cells. It puts the six levels on each side of the gap 1.09 eV further apart, on average, than r²SCAN does.", "Tauc's line is fitted to the cells' mean r²SCAN spectrum of independent electrons, raised by that much, where α is 30,000 to 200,000 cm⁻¹. α first reaches 10,000 cm⁻¹ at 5.10 eV and 100,000 cm⁻¹ at 5.55 eV.", "The cells' own indices are 1.919, 1.887, 1.853, 1.908, and those cells' mean density is 5.759 g/cm³."]}, "run_times": ["melt and quench on the learned potential PET-MAD-S 1.6 (with VASP's single points, to correct its pressure), 6 runs (96 to 103 atoms): 4,120 to 8,003 s each on 4 vCPUs (AMD EPYC, Intel Xeon).", "r²SCAN+rVV10 relaxation in VASP, 6 runs (96 to 103 atoms): 398 to 2,305 s each on 16 vCPUs (AMD EPYC).", "r²SCAN response to a field in VASP, 4 runs (96 to 103 atoms): 2,314 to 5,165 s each on 16 vCPUs (AMD EPYC).", "r²SCAN+rVV10 force constants in VASP, 4 runs (96 to 103 atoms): 467 to 1,002 s each on 16 vCPUs (AMD EPYC, Intel Xeon).", "r²SCAN+rVV10 elastic constants in VASP, 6 runs (96 to 103 atoms): 687 to 1,431 s each on 16 vCPUs (AMD EPYC, Intel Xeon).", "HSE06 levels in VASP, 4 runs (96 to 103 atoms): 182 to 307 s each on 16 vCPUs (AMD EPYC, Intel Xeon).", "r²SCAN optical spectrum in VASP, 4 runs (96 to 103 atoms): 480 to 1,192 s each on 16 vCPUs (AMD EPYC).", "r²SCAN response to a field in VASP (again, by damped steps, as the Born charges had missed their sum rule) (96 atoms): 3,139 s on 16 vCPUs (AMD EPYC)."]}